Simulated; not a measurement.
{"formula": "La2ZrPt4Ga3", "space_group": "P-4m2", "property": "Bader charges", "method": {"name": "r²SCAN, with Bader's analysis of the density", "program": "our DFT code", "known_error": "In our tests on over 100 crystals, our DFT code's and VASP's mean charges of an element differed by 0.01 e in the median, and by about 0.3 e at most, in perchlorates, where our DFT code's match a calculation with all the electrons."}, "notes": ["Sites are numbered by element in the order of the structure's list, and are given only where an element's atoms differ by 0.05 e or more.", "A Bader charge is not an oxidation state: in a salt it's usually smaller, and in an alloy it also counts how the atoms share the space.", "Our own script averages the atoms' charges, and gives any maximum of the density on a bond between two like atoms of a non-metal or metalloid to those atoms.", "Electrons between the atoms, as in an electride, count as an atom's unless the density has a maximum there.", "The values leave out spin–orbit coupling."], "structure": {"cell": {"a": 4.301, "c": 10.97}, "sites": [["La", "2g", 0, 0.5, 0.2653], ["Zr", "1a", 0, 0, 0], ["Pt", "1c", 0.5, 0.5, 0.5], ["Pt", "1d", 0, 0, 0.5], ["Pt", "2g", 0, 0.5, 0.8528], ["Ga", "1b", 0.5, 0.5, 0], ["Ga", "2g", 0, 0.5, 0.6229]], "relaxed_in": "r²SCAN", "starting_structure": "a calculated one from the Alexandria database"}, "values": {"mean_charges_e": {"La": 1.62, "Zr": 1.55, "Pt": -1.41, "Ga": 0.28}, "charges_of_unlike_sites_e": {"Pt1": -1.02, "Pt2": -1.03, "Pt3": -1.8, "Ga1": 0.04, "Ga2": 0.4}, "mean_basin_volumes_Å3": {"La": 21.5, "Zr": 15.0, "Pt": 25.0, "Ga": 14.9}}, "ground_state": {"method": "r²SCAN", "program": "our DFT code", "energy_above_hull_meV_per_atom": 56, "magnetic_order": "none"}, "run_times": {"this_property": ["Our DFT code, r²SCAN single point with Bader charges (10 atoms, 432 k-points): 61 s on 4 vCPUs (AMD EPYC)."]}}